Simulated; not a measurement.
{"title": "On ScF₃(100) at its fivefold site, one Sc atom takes 1 I in exchange for the surface's halide", "sort": "ligand exchange", "process": "A model of a step in thermal atomic layer etching. Materials and reagents are varied systematically, so this pair needn't be a known or workable etch.", "surface": "ScF₃(100) at its fivefold site. The reacting atom is one of the top Sc atoms, chosen for its low coordination. It starts with 5 F as neighbours, of which no F is terminal.", "notation": "Each energy is that of its equation's right side less the left, so it's negative where energy is released. What isn't in square brackets is a gas.", "series": [{"series": "On fluorides and fluorinated surfaces, a metal atom takes 1 I in exchange for the surface's halide", "what_changes": "the surface", "here": "ScF₃(100) at its fivefold site"}, {"series": "On ScF₃(100) at its fivefold site, one Sc atom takes 1 of an anionic ligand in exchange for the surface's halide", "what_changes": "the ligand", "here": "I"}, {"series": "On ScF₃(100) at its fivefold site, one Sc atom takes one I after another", "what_changes": "their number", "here": 1}], "method": {"slab": "The slab was cut from the crystal, at r²SCAN+rVV10's lattice, as a stoichiometric and nonpolar one whose ending the learned potential PET-MAD chose. Both its sides were relaxed in r²SCAN+rVV10 before its lowest atoms were held. For this record DFT relaxed all but the 35 held atoms of the slab's 120 (Sc₃₀F₉₀), in a periodic cell of 12.72 by 12.72 Å at 90° (1.62 nm²) that is 32.5 Å high.", "dft": "Plane-wave PAW DFT in our DFT code, with a cutoff of 570 eV (around which the plane waves fade out), the Γ point alone, Gaussian smearing of 0.02 eV and a dipole correction. Each gas is one molecule in a box, at the same cutoff. Structures were converged on r²SCAN+rVV10's own forces, to 0.03 eV/Å unless a doubt says otherwise, by our optimiser, in which a learned potential only chooses the next point. Each energy is then a single point with a search for lower electronic states, magnetic ones included. The values in HSE06-D3(BJ), rev-vdW-DF2, RPBE and ωB97M-V are such single points on r²SCAN+rVV10's structures, and not those methods' own minima or saddles. RPBE has no dispersion term, so can put a state that dispersion binds, as it does a large adsorbed molecule, far too high.", "search": "Each changed surface was searched with the potential PET-MAD-S 1.6, learned from r²SCAN without spin, with D3(BJ) added, in 144 to 528 relaxations from random starts, short hot dynamics, ligands placed anew and hops of anions. Only forms in which every ligand is whole and bonded to the reacting atom, and no other metal atom has moved by over 1.6 Å, were counted. Those counts include a deeper search, from new starts and with more moves of anions, for the surface without its Sc atom and 3 F. The vacancy was also searched without the limit on moves. More starts were then made from these states' forms and their relatives' (with other ligands, or more or fewer, on this slab or a like one), and most were first relaxed and ranked with a second learned potential. Such a start led DFT to the given form of [the surface without its Sc atom and 3 F] and [the surface without its Sc atom and 3 F, with its other metal atoms free to change sites]. This record's counts and times leave out that ranking, and the starts that weren't kept. Molecules' shapes and spins were searched with the learned potential OrbMol-v2. DFT relaxed the lowest one or few of each, and its own lowest is given. A lower form may exist.", "crystal": "The bulk crystal is ScF₃ in the space group Pm-3m, relaxed in r²SCAN+rVV10, with a 5×5×5 mesh of k-points."}, "known_errors": ["This sort missed our check against the temperatures at which chlorosilanes and TiCl₄ begin to etch fluoride powders, which tests only an order. Over 17 cases, the energy of an atom's whole removal from one flat face in r²SCAN+rVV10 put 28 of 38 like pairs (74%) in the measured order, where the mark was 75% and chance gives 50%. Those cases rest on seven slabs, and no other ligand or sort of surface was tested.", "A search with twice the effort and another seed led DFT to a form of one of the changed surfaces over 0.1 eV lower in 11 of 46 repeated cases (by up to 1.33 eV). Those repeats were made without any deeper search. On halides, slabs with 1.5 to 2.1 times the atoms changed 12 cases' energies by 0.076 eV on average (2.1% of their mean size), and by at most 0.22. VASP, on the same structures and where it found the same total moments, changed 26 cases' energies by 0.035 eV on average (1.3% of their mean size), and by at most 0.18. A finer k-mesh changed 24 cases' energies by 0.007 eV on average (0.2% of their mean size), and by at most 0.08.", "With two or more ligands on the atom, one search alone can miss a far lower form. ", "Molecules and crystals passed our check of the changes between like cases, against measured or tabulated enthalpies, which include the vibrations that these energies lack. r²SCAN+rVV10's mean errors, with their shares of the enthalpies' mean size, were 0.17 eV (5%) for 19 sublimations of halides, 0.10 eV (9%) for 13 gaseous dimers and adducts, 0.31 eV (33%) for 9 gas reactions that each exchange two to four F for Cl (half of it from InF₃ alone) and 0.33 eV (35%) for 4 reactions that form gaseous acetylacetonates. In the first two groups its values mostly lie above the enthalpies. On r²SCAN+rVV10's structures the four shares were 4, 8, 50 and 52% in HSE06-D3(BJ); 11, 10, 39 and 46% in rev-vdW-DF2; 43, 42, 41 and 53% in RPBE; 4, 5, 35 and 24% in ωB97M-V.", "Energies are electronic ones, extrapolated to no smearing, with no zero-point, thermal or entropy terms and no spin–orbit coupling. They hold for this slab and coverage, and the slab's size wasn't varied for this case.", "These are differences between minima. No barrier was calculated, nor any decomposition of the ligands, and each gas is the one written molecule, though some would condense or form larger ones."], "doubts": ["Some of these results are doubtful; see the notes after them."], "values": [{"quantity": "energy to take up the last ligand from its acid", "definition": "[the starting surface] + HI → [the surface with 1 I on its Sc atom and 1 F fewer] + HF", "eV": {"r²SCAN+rVV10": 0.0, "HSE06-D3(BJ)": -0.1, "rev-vdW-DF2": 0.13, "RPBE": 0.36, "ωB97M-V": -0.05}, "agreement": "The 4 methods with dispersion disagree on the sign, and span 0.23 eV."}, {"quantity": "energy for the atom to leave with its ligands", "definition": "[the surface with 1 I on its Sc atom and 1 F fewer] → [the surface without its Sc atom and 3 F] + ScF₂I", "eV": {"r²SCAN+rVV10": 5.2, "HSE06-D3(BJ)": 5.71, "rev-vdW-DF2": 4.9, "RPBE": 4.42, "ωB97M-V": 5.31}, "agreement": "The 4 methods with dispersion agree on the sign, and span 0.81 eV, or 16% of r²SCAN+rVV10's value. RPBE, without dispersion, has the same sign as r²SCAN+rVV10."}, {"quantity": "energy for the atom to leave as its plain halide", "definition": "[the starting surface] → [the surface without its Sc atom and 3 F] + ScF₃", "eV": {"r²SCAN+rVV10": 5.04, "HSE06-D3(BJ)": 5.53, "rev-vdW-DF2": 4.78, "RPBE": 4.57, "ωB97M-V": 5.09}, "agreement": "The 4 methods with dispersion agree on the sign, and span 0.75 eV, or 15% of r²SCAN+rVV10's value. RPBE, without dispersion, has the same sign as r²SCAN+rVV10."}, {"quantity": "energy of the whole removal from this site", "definition": "[the starting surface] + HI → [the surface without its Sc atom and 3 F] + ScF₂I + HF", "eV": {"r²SCAN+rVV10": 5.2, "HSE06-D3(BJ)": 5.61, "rev-vdW-DF2": 5.03, "RPBE": 4.78, "ωB97M-V": 5.27}, "agreement": "The 4 methods with dispersion agree on the sign, and span 0.58 eV, or 11% of r²SCAN+rVV10's value. RPBE, without dispersion, has the same sign as r²SCAN+rVV10."}, {"quantity": "energy of the vacancy's healing", "definition": "[the surface without its Sc atom and 3 F] → [the surface without its Sc atom and 3 F, with its other metal atoms free to change sites]", "eV": {"r²SCAN+rVV10": -0.47, "HSE06-D3(BJ)": -0.46, "rev-vdW-DF2": -0.44, "ωB97M-V": -0.5}}, {"quantity": "energy of the whole removal from the bulk crystal", "definition": "[one Sc atom's share of the bulk crystal] + HI → ScF₂I + HF", "eV": {"r²SCAN+rVV10": 3.92, "HSE06-D3(BJ)": 3.78, "rev-vdW-DF2": 3.52, "RPBE": 2.68, "ωB97M-V": 3.96}, "agreement": "The 4 methods with dispersion agree on the sign, and span 0.44 eV, or 11% of r²SCAN+rVV10's value. RPBE, without dispersion, has the same sign as r²SCAN+rVV10."}, {"quantity": "energy to take up the last ligand from another reagent", "definition": "[the starting surface] + SiI₄ → [the surface with 1 I on its Sc atom and 1 F fewer] + SiFI₃", "eV": {"r²SCAN+rVV10": -0.57, "HSE06-D3(BJ)": -0.48, "RPBE": -0.12, "ωB97M-V": -0.62}}, {"quantity": "energy of the whole removal from this site by that reagent", "definition": "[the starting surface] + SiI₄ → [the surface without its Sc atom and 3 F] + ScF₂I + SiFI₃", "eV": {"r²SCAN+rVV10": 4.63, "HSE06-D3(BJ)": 5.24, "rev-vdW-DF2": 4.53, "RPBE": 4.29, "ωB97M-V": 4.69}, "agreement": "The 4 methods with dispersion agree on the sign, and span 0.71 eV, or 15% of r²SCAN+rVV10's value. RPBE, without dispersion, has the same sign as r²SCAN+rVV10."}], "notes": ["The energies of leaving and removal are to the vacancy at the atom's own site. Adding the energy of healing gives them once its neighbours have moved. The healed form includes a wider rearrangement of the slab."], "states": {"about": "All of these are r²SCAN+rVV10's, unless a key names another method. An atom's number is its place in the cell, and a bonded neighbour is any atom within about 1.3 times the sum of the covalent radii. A slab's gap and edges are those of the whole thin slab at its k-points, surface states and underside included, so they aren't the material's own. Where a molecule has no bound empty level, its LUMO is a state of its box. The dipole is the whole cell's, and is positive where its positive end is on top. Numbers differ from state to state. Positions are those of the reacting atom, its ligands and their bonded neighbours, or of the atoms around a vacancy, with the vacuum along +z.", "each": [{"state": "the starting surface", "formula": "Sc₃₀F₉₀", "bonded_neighbours_Å": {"Sc23": "F70 1.92, F97 1.98, F98 1.99, F99 1.99, F92 1.99"}, "bonds_that_tie_it_to_the_surface_Å": {"Sc23": [1.92, 1.98, 1.99, 1.99, 1.99]}, "bader_charges_e": {"Sc23": 2.27}, "gap_eV": {"r²SCAN+rVV10": 5.96, "HSE06-D3(BJ)": 7.66}, "band_edges_from_the_vacuum_eV": {"r²SCAN+rVV10": {"highest_filled": -10.08, "lowest_empty": -4.12}, "HSE06-D3(BJ)": {"highest_filled": -11.18, "lowest_empty": -3.52}}, "dipole_e_Å": 0.01, "positions_Å": "Sc23 8.91 1.27 15.91; F70 8.82 1.41 13.99; F92 10.78 0.63 16.08; F97 9.55 3.12 16.28; F98 7.06 1.87 16.30; F99 8.31 -0.61 16.11"}, {"state": "the surface with 1 I on its Sc atom and 1 F fewer", "formula": "Sc₃₀IF₈₉", "other_starts_relaxed_by_dft_lie_higher_by_eV": [0.06, 0.29, 0.34], "bonded_neighbours_Å": {"Sc23": "F70 1.98, F98 2.00, F92 2.00, F97 2.03, F99 2.08, I120 3.05"}, "bonds_that_tie_it_to_the_surface_Å": {"Sc23": [1.98, 2.0, 2.0, 2.03, 2.08]}, "ligands'_bonds_to_metal_atoms_Å": ["I: I120–Sc23 3.05, I120–Sc24 2.90"], "rise_from_its_starting_place_Å": 0.02, "bader_charges_e": {"Sc23": 2.24, "I120": -0.63}, "gap_eV": {"r²SCAN+rVV10": 3.6, "HSE06-D3(BJ)": 4.68}, "band_edges_from_the_vacuum_eV": {"r²SCAN+rVV10": {"highest_filled": -7.54, "lowest_empty": -3.94}, "HSE06-D3(BJ)": {"highest_filled": -8.0, "lowest_empty": -3.32}}, "dipole_e_Å": 0.17, "positions_Å": "Sc23 8.84 1.12 15.93; Sc24 7.67 -2.43 16.10; F70 8.92 1.53 13.99; F92 10.75 0.52 15.99; F97 9.49 3.00 16.31; F98 6.99 1.84 16.07; F99 8.24 -0.73 15.18; I120 8.22 -0.66 18.32"}, {"state": "HI", "formula": "HI", "bonded_neighbours_Å": {"H1": "I2 1.61"}, "bader_charges_e": {"H1": -0.06, "I2": 0.06}}, {"state": "HF", "formula": "HF", "bonded_neighbours_Å": {"H1": "F2 0.92"}, "bader_charges_e": {"H1": 0.72, "F2": -0.72}}, {"state": "the surface without its Sc atom and 3 F", "formula": "Sc₂₉F₈₇", "other_starts_relaxed_by_dft_lie_higher_by_eV": [0.4, 0.5, 0.62, 0.79], "bonded_neighbours_Å": {"Sc13": "F39 1.91, F69 2.00, F68 2.00, F70 2.00, F61 2.01", "Sc25": "F100 1.99, F109 2.03, F77 2.04, F90 2.04, F99 2.08, F101 2.21", "Sc23": "F97 2.00, F108 2.01, F95 2.02, F71 2.03, F92 2.11, F96 2.16", "Sc24": "F74 1.98, F98 2.00, F94 2.00, F108 2.13, F97 2.13, F99 2.14", "Sc28": "F86 2.00, F105 2.01, F106 2.03, F89 2.04, F109 2.11, F100 2.14", "F95": "Sc23 2.02, Sc22 2.11", "F90": "Sc25 2.04, Sc29 2.09"}, "gap_eV": {"r²SCAN+rVV10": 5.6, "HSE06-D3(BJ)": 7.32}, "dipole_e_Å": 0.18, "positions_Å": "Sc13 8.92 1.25 11.89; Sc23 7.74 -3.77 15.88; Sc24 6.18 -6.68 15.83; Sc25 3.96 2.60 15.89; Sc28 1.01 4.07 15.81; F90 2.55 1.25 15.30; F95 9.05 -5.18 15.27"}, {"state": "ScF₂I", "formula": "ScIF₂", "bonded_neighbours_Å": {"Sc1": "F3 1.82, F2 1.82, I4 2.68"}, "bader_charges_e": {"Sc1": 2.06, "F2": -0.7, "F3": -0.7, "I4": -0.66}, "homo_lumo_gap_eV": {"r²SCAN+rVV10": 3.47, "HSE06-D3(BJ)": 4.2}, "positions_Å": "Sc1 7.81 7.40 8.21; F2 7.87 6.55 6.60; F3 6.58 6.78 9.41; I4 9.42 9.46 8.78"}, {"state": "ScF₃", "formula": "ScF₃", "bonded_neighbours_Å": {"Sc1": "F3 1.84, F4 1.84, F2 1.84"}, "bader_charges_e": {"Sc1": 2.16, "F4": -0.72}}, {"state": "the surface without its Sc atom and 3 F, with its other metal atoms free to change sites", "formula": "Sc₂₉F₈₇", "other_starts_relaxed_by_dft_lie_higher_by_eV": [0.77, 0.79, 0.99, 1.0, 1.0, 1.1, 1.26], "bonded_neighbours_Å": {"Sc29": "F69 1.92, F96 1.96, F97 2.02, F91 2.02, F95 2.12", "F95": "Sc22 2.11, Sc29 2.12", "F69": "Sc29 1.92, Sc13 2.10", "F97": "Sc29 2.02, Sc23 2.17", "F96": "Sc29 1.96, Sc25 2.12", "F91": "Sc29 2.02, Sc26 2.12", "Sc26": "F81 1.95, F103 2.03, F104 2.04, F98 2.08, F109 2.09, F91 2.12", "Sc21": "F63 1.96, F105 2.04, F93 2.07, F107 2.10, F108 2.10, F92 2.10"}, "gap_eV": {"r²SCAN+rVV10": 5.53, "HSE06-D3(BJ)": 7.13}, "dipole_e_Å": 1.14}, {"state": "SiI₄", "formula": "SiI₄", "bonded_neighbours_Å": {"Si1": "I5 2.44, I3 2.44, I2 2.44, I4 2.44"}, "bader_charges_e": {"Si1": 2.04, "I5": -0.51}}, {"state": "SiFI₃", "formula": "SiI₃F", "bonded_neighbours_Å": {"Si1": "F2 1.58, I5 2.42, I3 2.42, I4 2.42"}, "bader_charges_e": {"Si1": 2.5, "F2": -0.87, "I5": -0.54}}]}, "notes_on_the_results": {"doubts": ["In the surface without its Sc atom and 3 F, 3 atoms that lay over 6 Å from the site have moved by over 0.9 Å, so its energy includes a wider rearrangement, and may depend on the cell.", "Against the bulk crystal the vacancy costs 1.28 eV in r²SCAN+rVV10 but 1.83 in HSE06-D3(BJ), so its form may be peculiar to the former."]}, "run_times": ["r²SCAN+rVV10 relaxation in our DFT code, with the learned potential PET-MAD choosing the steps, 19 runs (116 to 120 atoms): 44 to 260 s each on 16 vCPUs (AMD EPYC, AMD EPYC 9755, Intel Xeon).", "r²SCAN+rVV10 single point in our DFT code, with a search for lower electronic states, 19 runs (116 to 120 atoms): 87 to 281 s each on 16 vCPUs (AMD EPYC, AMD EPYC 9755, Intel Xeon).", "search for low forms with the learned potential PET-MAD and D3(BJ), 3 runs (116 to 120 atoms): 947 to 2,608 s each on 16 vCPUs (Intel Xeon).", "search for low forms with the learned potential PET-MAD and D3(BJ), 3 runs (116 to 120 atoms): 1,536 to 3,007 s each on 32 vCPUs (AMD EPYC).", "rev-vdW-DF2 single point in our DFT code, with a search for lower electronic states, 4 runs (116 to 120 atoms): 55 to 125 s each on 16 vCPUs (AMD EPYC, AMD EPYC 9755).", "RPBE single point in our DFT code, with a search for lower electronic states, 4 runs (116 to 120 atoms): 38 to 128 s each on 16 vCPUs (AMD EPYC, AMD EPYC 9755, Intel Xeon).", "HSE06-D3(BJ) single point in our DFT code, with a search for lower electronic states, 3 runs (116 to 120 atoms): 18 to 24 s each on one H100.", "ωB97M-V single point in our DFT code, with a search for lower electronic states (120 atoms): 54 s on one H200.", "HSE06-D3(BJ) single point in our DFT code, with a search for lower electronic states (120 atoms): 883 s on 16 vCPUs (AMD EPYC).", "ωB97M-V single point in our DFT code, with a search for lower electronic states (120 atoms): 2,272 s on 16 vCPUs (AMD EPYC).", "search for a molecule's low forms with the learned potential OrbMol-v2, 6 runs (2 to 5 atoms): 9 to 16 s each on 8 vCPUs (AMD EPYC).", "r²SCAN+rVV10 relaxation of a molecule in our DFT code, with the learned potential OrbMol-v2 choosing the steps, 6 runs (2 to 5 atoms): 12 to 21 s each on 16 vCPUs (AMD EPYC).", "r²SCAN+rVV10 single point of a molecule in our DFT code, with a search for lower electronic states, 6 runs (2 to 5 atoms): 32 to 93 s each on 8 vCPUs (AMD EPYC).", "rev-vdW-DF2 single point of a molecule in our DFT code, with a search for lower electronic states, 6 runs (2 to 5 atoms): 18 to 37 s each on 8 vCPUs (AMD EPYC).", "RPBE single point of a molecule in our DFT code, with a search for lower electronic states, 6 runs (2 to 5 atoms): 9 to 39 s each on 8 vCPUs (AMD EPYC).", "HSE06-D3(BJ) single point of a molecule in our DFT code, with a search for lower electronic states, 3 runs (2 to 4 atoms): 19 to 24 s each on 8 vCPUs (AMD EPYC).", "ωB97M-V single point of a molecule in our DFT code, with a search for lower electronic states, 3 runs (2 to 4 atoms): 60 to 90 s each on 8 vCPUs (AMD EPYC).", "ωB97M-V single point in our DFT code, with a search for lower electronic states, 2 runs (116 atoms): 52 to 58 s each on one H100.", "HSE06-D3(BJ) single point of a molecule in our DFT code, with a search for lower electronic states (4 atoms): 38 s on 16 vCPUs (AMD EPYC).", "ωB97M-V single point of a molecule in our DFT code, with a search for lower electronic states (4 atoms): 215 s on 16 vCPUs (Intel Xeon).", "HSE06-D3(BJ) single point of a molecule in our DFT code, with a search for lower electronic states, 2 runs (5 atoms): 11 to 17 s each on one H200.", "ωB97M-V single point of a molecule in our DFT code, with a search for lower electronic states, 2 runs (5 atoms): 18 to 20 s each on one H200.", "r²SCAN+rVV10 single point of the bulk crystal in our DFT code, with a search for lower electronic states (4 atoms): 5 s on 16 vCPUs (AMD EPYC).", "rev-vdW-DF2 single point of the bulk crystal in our DFT code, with a search for lower electronic states (4 atoms): 4 s on 16 vCPUs (AMD EPYC).", "RPBE single point of the bulk crystal in our DFT code, with a search for lower electronic states (4 atoms): 5 s on 16 vCPUs (AMD EPYC).", "HSE06-D3(BJ) single point of the bulk crystal in our DFT code, with a search for lower electronic states (4 atoms): 13 s on one H200.", "ωB97M-V single point of the bulk crystal in our DFT code, with a search for lower electronic states (4 atoms): 16 s on one H200."]}